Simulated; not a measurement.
{"formula": "SnF4", "space_group": "I4/mmm", "property": "the cohesive energy", "method": {"name": "diffusion Monte Carlo on cohesion, starting from the crystal as relaxed in r²SCAN+rVV10", "program": "QMCPACK 4.4.0; Quantum ESPRESSO 7.5", "as_run": ["QMCPACK calculated the energy by diffusion Monte Carlo, with the nodes of LDA's orbitals, for the structure that r²SCAN+rVV10 relaxed, and moved no atom."], "by_quantity": ["cohesive energy: diffusion Monte Carlo"], "in_general": "Fixed-node diffusion Monte Carlo on LDA's orbitals with ccECP pseudopotentials, extrapolated from two supercells and two time steps, without vibrations or spin–orbit coupling. In our tests this set-up missed twelve simple crystals' measurements without zero-point energy (Goldzak et al., 2022) by 0.05 eV per atom on average and 0.12 at most. r²SCAN's average was 0.06. This set-up missed some compounds of Ti or later groups' metals by up to 0.8. Quantum ESPRESSO gives the crystal's orbitals and size corrections, and QMCPACK its energy. The free atoms are QMCPACK's on PySCF's orbitals, or PySCF's alone for H, Li, Be, Na and Mg. Our own scripts extrapolate the energies.", "caveats": ["In our tests, compounds of Ga, Ge, In, Sn, Pb and Bi, whose pseudopotentials have the outer d shell in the core, were bound from 0.5 eV too strongly to 1.2 too weakly for each such atom, so the cohesive energy of SnF₄ may be off by up to 0.24 eV per atom, beyond its error.", "Spin–orbit coupling, which is left out, lowers the free atoms by about 0.06 eV per atom, by measured or calculated levels, so the cohesive energy of SnF₄ is too high by up to about that much, here and in a functional alike.", "The error is that of the walks' statistics and of the extrapolation from two supercells to an endless crystal, with an allowance for the fixed nodes and the pseudopotentials. That allowance, 0.06 eV per atom, mostly cancels between two forms of one formula. But a run scatters by about 0.02, or about its statistical error where that is larger, and such scatter doesn't cancel."]}, "notes": ["QMCPACK calculated the energy by diffusion Monte Carlo, with the nodes of LDA's orbitals, for the structure that r²SCAN+rVV10 relaxed, and moved no atom.", "The error is that of the walks' statistics and of the extrapolation from two supercells to an endless crystal, with an allowance for the fixed nodes and the pseudopotentials. That allowance, 0.06 eV per atom, mostly cancels between two forms of one formula. But a run scatters by about 0.02, or about its statistical error where that is larger, and such scatter doesn't cancel. The statistical error is a chosen aim, which longer walks would lower."], "values": {"cohesive_energy_by_diffusion_Monte_Carlo_in_eV_per_atom": 4.08, "correction_by_diffusion_Monte_Carlo_to_the_cohesive_energy_in_eV_per_atom": null}, "structure": {"cell": {"a": 4.062, "c": 7.67}, "sites": [["Sn", "2a", 0, 0, 0], ["F", "4c", 0, 0.5, 0], ["F", "4e", 0, 0, 0.2462]], "relaxed_in": "r²SCAN+rVV10", "starting_structure": "a measured one from the Crystallography Open Database"}, "notes_on_the_results": {"notes": ["Cohesive energy by diffusion Monte Carlo: 4.08 ± 0.10 eV per atom, from free atoms with the same pseudopotentials, without zero-point motion.", "r²SCAN+rVV10 itself gives 4.08 eV per atom. The difference, 0.00, doesn't count as a correction, since this set-up may have a larger error for such a compound.", "The walks were in supercells of 10 and 40 atoms at a time step of 0.025 Ha⁻¹, and in the smaller at 0.05 too. Their cohesive energies were first corrected in LDA, by +0.003 and +0.001 eV per atom for their k-points, and by −0.662 and −0.165 for their size, after Kwee, Zhang and Krakauer (2008). The extrapolation to an endless crystal then changes the larger's by +0.065, and that to no time step by −0.099. The walks' statistics alone give an error of 0.027. In our tests, compounds of Ga, Ge, In, Sn, Pb and Bi, whose pseudopotentials have the outer d shell in the core, were bound from 0.5 eV too strongly to 1.2 too weakly for each such atom, so the cohesive energy of SnF₄ may be off by up to 0.24 eV per atom, beyond its error. Spin–orbit coupling, which is left out, lowers the free atoms by about 0.06 eV per atom, by measured or calculated levels, so the cohesive energy of SnF₄ is too high by up to about that much, here and in a functional alike."], "on_the_method": {"uncertainty_of_the_calculation": {"cohesive energy": "0.1 eV per atom"}}}, "run_times": {"this_calculation": ["Quantum ESPRESSO, LDA ground states without and with the KZK finite-size correction (5 atoms, 6×6×6 k-mesh, 480 Ry cutoff): 92 s on 16 vCPUs (AMD EPYC)."]}}